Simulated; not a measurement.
{"formula": "NdTiO3", "space_group": "Pnma", "property": "magnetic ordering temperature, exchange couplings and magnons", "method": {"name": "r²SCAN+U (U = 1.4 eV on Ti) fit to collinear orders' energies, with a classical Monte Carlo", "program": "Our DFT code and UppASD 6.0.2", "known_error": "On oxides and fluorides with a U it was mostly too low, and came within a quarter of the measured ordering temperature for 7 of 9 in our first test but only 1 of 11 in a second, where it gave 0.1 to 2 times the measured one, and it was far too high for a ferromagnetic iodide."}, "notes": ["The couplings are from the energies of collinear orders, with the relaxed crystal held. 20 runs were made, in cells of up to 40 atoms. The k-meshes have 36 to 72 points.", "The Curie–Weiss temperature is much rougher than an ordering temperature, and can have the wrong sign where couplings compete.", "A coupling's neighbours are the number of such pairs that an atom of its first site has, on average.", "With the same couplings, quantum spins S would have mean-field and Curie–Weiss temperatures (S + 1)/S times as large as these classical ones.", "With a U the couplings and magnons may still be too strong. Classical spins order too low, which can hide that in the temperature.", "The remaining notes are on the crystal's structure and ground state.", "Nd is calculated as trivalent, with its 4f electrons held in the core, so their moment and levels are left out. Its PAW file is pslibrary's, regenerated with an added f projector that was set by agreement with VASP.", "r²SCAN+U can choose the wrong magnetic order, or give one to a crystal that really has none.", "A U can give moments to a compound with one d electron that really has none, as it does the metal SrVO₃, and VO₂, whose ions really pair."], "caution": "Some of these results are doubtful; see the notes after them.", "values": {"curie_temperature_without_4f_moments_K": 38, "mean_field_temperature_without_4f_moments_K": 53, "curie_weiss_temperature_without_4f_moments_K": 53, "model_keeps_the_order": true, "magnon_bandwidth_meV": 52, "spin_wave_stiffness_meV_Å2": 74, "exchange_stiffness_pJ_per_m": 0.48, "mean_spins_with_what_they_induce_μB": {"Ti": 1.0}, "chief_couplings": [{"pair": "Ti–Ti", "distance_Å": 3.89, "neighbours": 2, "J_meV": 1.59}, {"pair": "Ti–Ti", "distance_Å": 3.99, "neighbours": 4, "J_meV": 2.43}, {"pair": "Ti–Ti", "distance_Å": 5.57, "neighbours": 4, "J_meV": 0.18}]}, "structure": {"cell": {"a": 5.772, "b": 7.78, "c": 5.498}, "sites": [["Nd", "4c", 0.0661, 0.25, 0.4818], ["Ti", "4a", 0, 0, 0], ["O", "4c", 0.4742, 0.25, 0.6012], ["O", "8d", 0.1971, 0.5486, 0.7007]], "relaxed_in": "r²SCAN+U (U = 1.4 eV on Ti)", "starting_structure": "a calculated one from the Materials Project"}, "measured": ["The measured magnetic order of its Ti atoms is antiferromagnetic, in a G-type pattern, at low temperature (quoted by Mochizuki and Imada, arXiv:cond-mat/0105135, 2001).", "The measured Néel temperature of its Ti atoms is about 95 K (quoted by Sefat et al., arXiv:cond-mat/0607286, 2006).", "A real order can be non-collinear, or repeat over a longer distance than any of the few arrangements that are calculated."], "ground_state": {"method": "r²SCAN+U", "program": "our DFT code", "energy_above_hull_meV_per_atom": 0, "magnetic_order_without_4f_moments": "ferromagnetic"}, "notes_on_the_results": {"notes": ["They are fitted to E = −Σ J e·e over pairs of unit vectors, so a positive J favours parallel spins. There are 7 couplings, out to 6.7 Å, which take in those of longer bonds. Of the couplings, 4 are too small to tell from none, and taken as none. The fit misses the energies by 0.27 meV per spin, where those energies span 13 meV per spin. So large a misfit could hide weak couplings that matter, so the results are rough. The 4f spins of Nd are left out, since those electrons are held in the core. So these results are for the other spins alone. In the real crystal the 4f spins couple to those, which can change the order, its temperature and its magnons, most where the other spins' own couplings are weak.", "All of one atom's couplings add up to: Ti +13.6 meV.", "In the model this order is stable against every small turn, so no spiral, canting or other order lies lower.", "The magnons are from linear spin-wave theory without anisotropy. Their stiffness is the geometric mean of three principal values that run from 59 to 87 meV Å².", "The remaining notes are on the crystal's structure and ground state.", "The lowest calculated mixture of competing phases rests on the fitted energy of Ti, with which that metal's compounds are usually off by 0.1 eV for each of its atoms, and seldom by over 0.3. Alloys and other metal-rich compounds of Ti are left out in r²SCAN+U, and one of them might lower the mixture."]}, "run_times": {"this_property": ["Our DFT code, r²SCAN+U single point, 19 runs (spin-polarised): from 12 s (20 atoms, 72 k-points) to 58 s (40 atoms, 54 k-points) on 16 vCPUs (AMD EPYC), summing to 10 min.", "Our DFT code, r²SCAN+U single point (20 atoms, 72 k-points, spin-polarised): 23 s on 4 vCPUs (AMD EPYC).", "UppASD, classical Heisenberg Monte Carlo temperature scan with the model's ground state and spin waves (4 spins and 20 couplings per cell, supercells of some thousands of spins): 22 s on 16 vCPUs (AMD EPYC).", "Together these used 2.8 vCPU-hours."]}}